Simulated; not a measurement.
{"series": "Ions by the loss of O from Ti(O)X, in the gas", "what_changes": "the ligand X", "about": "These values are gathered from the members' own records, and the series may have further members that aren't given here. A pair of members is compared in the methods that have both. The methods disagree on it if two put it in opposite orders, each by more than any stated margin, and it's otherwise too close to tell if one is within that margin. Signs are counted likewise. A percentage is null where the mean size is within the margin. Agreement between methods doesn't show that they're right.", "quantities": [{"quantity": "the threshold at 0 K of dissociative attachment, with the electron on what is lost, in eV", "methods_and_checks": ["A threshold is the least energy that an electron has to bring for the parts at rest, with no barrier or resonance calculated, and a negative one means that the step gives out energy. Single points in PySCF, in a triple-zeta basis with diffuse functions (quadruple zeta for CCSD(T)), on ωB97X-D3(BJ) structures, with a shared spin–orbit shift and, unless the value is vertical, zero-point energy. A member may never have been made. Each ion has the lowest form that any start reached. Other isomers weren't searched for, and may lie lower. Thresholds of attachment aren't checked against measurements."], "members": [{"member": "e⁻ + Ti(O)H → TiH + O⁻ (X = H)", "note": "ωB97M-V is 0.43 eV from CCSD(T) for this value, so the main value is unsure. CCSD(T) is unsure, since its triples move it by 0.63 eV for this value.", "ωB97M-V": 5.43, "PBE0-D3(BJ)": 5.38, "r²SCAN-D4": 5.56, "B2GP-PLYP-D3(BJ)": 5.8, "CCSD(T)": 5.86}, {"member": "e⁻ + TiOF → TiF + O⁻ (X = F)", "note": "ωB97M-V is 0.40 eV from CCSD(T) for this value, so the main value is unsure. In r²SCAN-D4, TiOF slid away from the electronic state that it started in.", "ωB97M-V": 5.23, "PBE0-D3(BJ)": 5.19, "r²SCAN-D4": 5.44, "B2GP-PLYP-D3(BJ)": 5.57, "CCSD(T)": 5.64}, {"member": "e⁻ + TiOCl → TiCl + O⁻ (X = Cl)", "note": "ωB97M-V is 0.42 eV from CCSD(T) for this value, so the main value is unsure. CCSD(T) is unsure, since its triples move it by 0.64 eV for this value.", "ωB97M-V": 5.4, "PBE0-D3(BJ)": 5.37, "r²SCAN-D4": 5.57, "B2GP-PLYP-D3(BJ)": 5.78, "CCSD(T)": 5.83}, {"member": "e⁻ + TiOBr → TiBr + O⁻ (X = Br)", "note": "ωB97M-V is 0.43 eV from CCSD(T) for this value, so the main value is unsure. CCSD(T) is unsure, since its triples move it by 0.64 eV for this value.", "ωB97M-V": 5.44, "PBE0-D3(BJ)": 5.41, "r²SCAN-D4": 5.59, "B2GP-PLYP-D3(BJ)": 5.82, "CCSD(T)": 5.87}, {"member": "e⁻ + TiOI → TiI + O⁻ (X = I)", "note": "ωB97M-V is 0.46 eV from CCSD(T) for this value, so the main value is unsure. CCSD(T) is unsure, since its triples move it by 0.65 eV for this value.", "ωB97M-V": 5.48, "PBE0-D3(BJ)": 5.45, "r²SCAN-D4": 5.63, "B2GP-PLYP-D3(BJ)": 5.89, "CCSD(T)": 5.94}, {"member": "e⁻ + TiO(OH) → Ti(OH) + O⁻ (X = OH, hydroxo)", "note": "ωB97M-V is 0.40 eV from CCSD(T) for this value, so the main value is unsure. The doublet of Ti(OH) lies too close to its quartet to be sure of its spin.", "ωB97M-V": 5.35, "PBE0-D3(BJ)": 5.3, "r²SCAN-D4": 5.56, "B2GP-PLYP-D3(BJ)": 5.69, "CCSD(T)": 5.75}], "agreement": {"margin": 0.05, "all methods": {"on_each_member's_sign": {"agree": 6, "disagree": 0}, "on_each_pair's_order": {"agree": 7, "disagree": 0, "too_close_to_tell": 8}}, "PBE0-D3(BJ) against ωB97M-V": {"on_each_member's_sign": {"agree": 6, "disagree": 0}, "on_each_pair's_order": {"agree": 9, "disagree": 0, "too_close_to_tell": 6}, "mean_difference": -0.0383, "mean_absolute_difference_as_percent_of_the_mean_size": 0.7, "mean_absolute_difference_in_changes_between_members_as_percent_of_their_mean_size": 11.0}, "r²SCAN-D4 against ωB97M-V": {"on_each_member's_sign": {"agree": 6, "disagree": 0}, "on_each_pair's_order": {"agree": 7, "disagree": 0, "too_close_to_tell": 8}, "mean_difference": 0.17, "mean_absolute_difference_as_percent_of_the_mean_size": 3.2, "mean_absolute_difference_in_changes_between_members_as_percent_of_their_mean_size": 38.7}, "B2GP-PLYP-D3(BJ) against ωB97M-V": {"on_each_member's_sign": {"agree": 6, "disagree": 0}, "on_each_pair's_order": {"agree": 9, "disagree": 0, "too_close_to_tell": 6}, "mean_difference": 0.37, "mean_absolute_difference_as_percent_of_the_mean_size": 6.9, "mean_absolute_difference_in_changes_between_members_as_percent_of_their_mean_size": 31.0}, "CCSD(T) against ωB97M-V": {"on_each_member's_sign": {"agree": 6, "disagree": 0}, "on_each_pair's_order": {"agree": 9, "disagree": 0, "too_close_to_tell": 6}, "mean_difference": 0.427, "mean_absolute_difference_as_percent_of_the_mean_size": 7.9, "mean_absolute_difference_in_changes_between_members_as_percent_of_their_mean_size": 23.2}}}, {"quantity": "the threshold at 0 K of dissociative ionisation, in eV", "methods_and_checks": ["A threshold is the least energy that an electron has to bring for the parts at rest, with no barrier or resonance calculated, and a negative one means that the step gives out energy. Single points in PySCF, in a triple-zeta basis with diffuse functions (quadruple zeta for CCSD(T)), on ωB97X-D3(BJ) structures, with a shared spin–orbit shift and, unless the value is vertical, zero-point energy. A member may never have been made. Each ion has the lowest form that any start reached. Other isomers weren't searched for, and may lie lower. The check that follows covers only the members that are marked as within it. On 16 measured thresholds of dissociative ionisation (of halomethanes, three hydrides and three carbonyls), ωB97M-V is off by a mean of 0.25 eV (2.1%), which passes the limit of 3% that was set beforehand, as do its trends."], "members": [{"member": "e⁻ + Ti(O)H → TiH⁺ + O + 2 e⁻ (X = H)", "note": "ωB97M-V is 0.42 eV from CCSD(T) for this value, so the main value is unsure. CCSD(T) is unsure, since its triples move it by 0.85 eV for this value.", "ωB97M-V": 13.4, "PBE0-D3(BJ)": 13.45, "r²SCAN-D4": 13.89, "B2GP-PLYP-D3(BJ)": 13.7, "CCSD(T)": 13.82}, {"member": "e⁻ + TiOF → TiF⁺ + O + 2 e⁻ (X = F)", "note": "ωB97M-V is 0.43 eV from CCSD(T) for this value, so the main value is unsure. CCSD(T) is unsure, since its triples move it by 0.76 eV for this value. Its own record has more doubts.", "ωB97M-V": 13.53, "PBE0-D3(BJ)": 13.55, "r²SCAN-D4": 14.06, "B2GP-PLYP-D3(BJ)": 13.84, "CCSD(T)": 13.95}, {"member": "e⁻ + TiOCl → TiCl⁺ + O + 2 e⁻ (X = Cl)", "note": "ωB97M-V is 0.44 eV from CCSD(T) for this value, so the main value is unsure. CCSD(T) is unsure, since its triples move it by 0.80 eV for this value.", "ωB97M-V": 13.79, "PBE0-D3(BJ)": 13.8, "r²SCAN-D4": 14.24, "B2GP-PLYP-D3(BJ)": 14.12, "CCSD(T)": 14.22}, {"member": "e⁻ + TiOBr → TiBr⁺ + O + 2 e⁻ (X = Br)", "note": "ωB97M-V is 0.44 eV from CCSD(T) for this value, so the main value is unsure. CCSD(T) is unsure, since its triples move it by 0.80 eV for this value. Its own record has more doubts.", "ωB97M-V": 13.81, "PBE0-D3(BJ)": 13.8, "r²SCAN-D4": 14.12, "B2GP-PLYP-D3(BJ)": 14.13, "CCSD(T)": 14.25}, {"member": "e⁻ + TiOI → TiI⁺ + O + 2 e⁻ (X = I)", "note": "CCSD(T) is unsure, since its triples move it by 0.76 eV for this value.", "ωB97M-V": 13.78, "PBE0-D3(BJ)": 13.68, "r²SCAN-D4": 14.02, "B2GP-PLYP-D3(BJ)": 14.01, "CCSD(T)": 14.09}, {"member": "e⁻ + TiO(OH) → Ti(OH)⁺ + O + 2 e⁻ (X = OH, hydroxo)", "note": "ωB97M-V is 0.45 eV from CCSD(T) for this value, so the main value is unsure. CCSD(T) is unsure, since its triples move it by 0.75 eV for this value. Its own record has more doubts.", "ωB97M-V": 13.17, "PBE0-D3(BJ)": 13.11, "r²SCAN-D4": 13.48, "B2GP-PLYP-D3(BJ)": 13.49, "CCSD(T)": 13.62}], "agreement": {"margin": 0.05, "all methods": {"on_each_member's_sign": {"agree": 6, "disagree": 0}, "on_each_pair's_order": {"agree": 11, "disagree": 0, "too_close_to_tell": 4}}, "PBE0-D3(BJ) against ωB97M-V": {"on_each_member's_sign": {"agree": 6, "disagree": 0}, "on_each_pair's_order": {"agree": 12, "disagree": 0, "too_close_to_tell": 3}, "mean_difference": -0.015, "mean_absolute_difference_as_percent_of_the_mean_size": 0.3, "mean_absolute_difference_in_changes_between_members_as_percent_of_their_mean_size": 21.9}, "r²SCAN-D4 against ωB97M-V": {"on_each_member's_sign": {"agree": 6, "disagree": 0}, "on_each_pair's_order": {"agree": 11, "disagree": 0, "too_close_to_tell": 4}, "mean_difference": 0.388, "mean_absolute_difference_as_percent_of_the_mean_size": 2.9, "mean_absolute_difference_in_changes_between_members_as_percent_of_their_mean_size": 46.1}, "B2GP-PLYP-D3(BJ) against ωB97M-V": {"on_each_member's_sign": {"agree": 6, "disagree": 0}, "on_each_pair's_order": {"agree": 12, "disagree": 0, "too_close_to_tell": 3}, "mean_difference": 0.302, "mean_absolute_difference_as_percent_of_the_mean_size": 2.2, "mean_absolute_difference_in_changes_between_members_as_percent_of_their_mean_size": 12.3}, "CCSD(T) against ωB97M-V": {"on_each_member's_sign": {"agree": 6, "disagree": 0}, "on_each_pair's_order": {"agree": 12, "disagree": 0, "too_close_to_tell": 3}, "mean_difference": 0.412, "mean_absolute_difference_as_percent_of_the_mean_size": 3.0, "mean_absolute_difference_in_changes_between_members_as_percent_of_their_mean_size": 16.7}}}, {"quantity": "the threshold at 0 K of dissociative attachment, with the electron on what remains, in eV", "methods_and_checks": ["A threshold is the least energy that an electron has to bring for the parts at rest, with no barrier or resonance calculated, and a negative one means that the step gives out energy. Single points in PySCF, in a triple-zeta basis with diffuse functions (quadruple zeta for CCSD(T)), on ωB97X-D3(BJ) structures, with a shared spin–orbit shift and, unless the value is vertical, zero-point energy. A member may never have been made. Each ion has the lowest form that any start reached. Other isomers weren't searched for, and may lie lower. Thresholds of attachment aren't checked against measurements."], "members": [{"member": "e⁻ + Ti(O)H → TiH⁻ + O (X = H)", "note": "CCSD(T) is unsure, since its triples move it by 0.69 eV for this value.", "ωB97M-V": 6.23, "PBE0-D3(BJ)": 6.18, "r²SCAN-D4": 6.5, "B2GP-PLYP-D3(BJ)": 6.54, "CCSD(T)": 6.43}, {"member": "e⁻ + TiOF → TiF⁻ + O (X = F)", "note": "CCSD(T) is unsure, since its triples move it by 0.65 eV for this value. In r²SCAN-D4, TiOF slid away from the electronic state that it started in.", "ωB97M-V": 5.74, "PBE0-D3(BJ)": 5.75, "r²SCAN-D4": 6.2, "B2GP-PLYP-D3(BJ)": 6.03, "CCSD(T)": 5.94}, {"member": "e⁻ + TiOCl → TiCl⁻ + O (X = Cl)", "note": "CCSD(T) is unsure, since its triples move it by 0.70 eV for this value.", "ωB97M-V": 5.71, "PBE0-D3(BJ)": 5.76, "r²SCAN-D4": 6.18, "B2GP-PLYP-D3(BJ)": 6.03, "CCSD(T)": 5.93}, {"member": "e⁻ + TiOBr → TiBr⁻ + O (X = Br)", "note": "CCSD(T) is unsure, since its triples move it by 0.71 eV for this value.", "ωB97M-V": 5.68, "PBE0-D3(BJ)": 5.74, "r²SCAN-D4": 6.15, "B2GP-PLYP-D3(BJ)": 6.0, "CCSD(T)": 5.91}, {"member": "e⁻ + TiOI → TiI⁻ + O (X = I)", "note": "CCSD(T) is unsure, since its triples move it by 0.72 eV for this value.", "ωB97M-V": 5.64, "PBE0-D3(BJ)": 5.71, "r²SCAN-D4": 6.11, "B2GP-PLYP-D3(BJ)": 5.98, "CCSD(T)": 5.88}, {"member": "e⁻ + TiO(OH) → Ti(OH)⁻ + O (X = OH, hydroxo)", "note": "CCSD(T) is unsure, since its triples move it by 0.62 eV for this value.", "ωB97M-V": 6.02, "PBE0-D3(BJ)": 6.03, "r²SCAN-D4": 6.47, "B2GP-PLYP-D3(BJ)": 6.32, "CCSD(T)": 6.23}], "agreement": {"margin": 0.05, "all methods": {"on_each_member's_sign": {"agree": 6, "disagree": 0}, "on_each_pair's_order": {"agree": 8, "disagree": 0, "too_close_to_tell": 7}}, "PBE0-D3(BJ) against ωB97M-V": {"on_each_member's_sign": {"agree": 6, "disagree": 0}, "on_each_pair's_order": {"agree": 9, "disagree": 0, "too_close_to_tell": 6}, "mean_difference": 0.025, "mean_absolute_difference_as_percent_of_the_mean_size": 0.7, "mean_absolute_difference_in_changes_between_members_as_percent_of_their_mean_size": 19.8}, "r²SCAN-D4 against ωB97M-V": {"on_each_member's_sign": {"agree": 6, "disagree": 0}, "on_each_pair's_order": {"agree": 10, "disagree": 0, "too_close_to_tell": 5}, "mean_difference": 0.432, "mean_absolute_difference_as_percent_of_the_mean_size": 7.4, "mean_absolute_difference_in_changes_between_members_as_percent_of_their_mean_size": 26.8}, "B2GP-PLYP-D3(BJ) against ωB97M-V": {"on_each_member's_sign": {"agree": 6, "disagree": 0}, "on_each_pair's_order": {"agree": 9, "disagree": 0, "too_close_to_tell": 6}, "mean_difference": 0.313, "mean_absolute_difference_as_percent_of_the_mean_size": 5.4, "mean_absolute_difference_in_changes_between_members_as_percent_of_their_mean_size": 8.0}, "CCSD(T) against ωB97M-V": {"on_each_member's_sign": {"agree": 6, "disagree": 0}, "on_each_pair's_order": {"agree": 10, "disagree": 0, "too_close_to_tell": 5}, "mean_difference": 0.217, "mean_absolute_difference_as_percent_of_the_mean_size": 3.7, "mean_absolute_difference_in_changes_between_members_as_percent_of_their_mean_size": 7.5}}}]}